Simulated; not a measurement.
{"defect": "a vacancy of O", "passivant": "N", "place": "0.1 Å into the amorphous SiO₂ from interface 1, the upper (001) face of Si under SiO₂", "stack": "HfO₂/SiO₂ on Si(001)", "series": ["the passivants of one O vacancy (at O99, a vacancy of O) in a stack of HfO₂/SiO₂ on Si(001), by the passivant", "N, at the vacancy that O99 leaves in a stack of HfO₂/SiO₂ on Si(001), and in stacks of the same bonding, by the channel's share of Ge"], "model": "The clean cell has 289 atoms and is 10.9 × 10.9 Å in the plane. It repeats 16 Å of Si, 6 Å of amorphous SiO₂, 10 Å of amorphous HfO₂ and 6 Å of amorphous SiO₂, with no vacuum. The cell is a periodic stack of 16 Å of Si(001), at its own r²SCAN lattice in the plane, and 10 Å of amorphous HfO₂, of about 9.5 g/cm³, with 6 Å of amorphous SiO₂ between them on each side. The channel's two faces have 24 Si–O and 4 Si–H bonds, and 2 Si–Si between their own atoms. The film has just enough oxygen to close every shell. The learned potentials NEP89 and PET-MAD melted the film and cooled it over about 160 ps, with restraints that kept the faces' chosen bonds, the layers and a small dipole, and kept it from crystallising. It was chosen from several such quenches for a clean gap and a weak field in the channel, in r²SCAN. r²SCAN made and undid 24 defects in it, to let it settle, and relaxed its atoms and its period. A real interface has many local structures, and this is only one model.", "method": "Plane-wave PAW DFT in our DFT code, with waves that fade out about a cutoff of 510 eV and end at 561, the one k-point (¼, ¼, ¼) and 0.01 eV of Gaussian smearing. The meta-GGA r²SCAN and the screened hybrid HSE06 each relaxed all the atoms, at a fixed lattice. The learned potential PET-MAD, which knows no charge, relaxed 48 starts of the bare defect and 48 with the passivant, and proposed their forms. Rough neutral single points, and then the relaxed states' orbitals, suggested which charges could be stable with the Fermi level between about -1.6 and 2.7 eV on HSE06's scale below. No charge past ±4 was tried, nor past ±2 in a cell that differs from the clean one only by an O atom or an added H. r²SCAN relaxed the likeliest forms, and any that were built by rule, with the charge +2, 0, −1 or −2 when bare and +1, 0 or −1 with the passivant. In each charge that the bare defect or the passivated one held, it also relaxed any new form among the lowest two that another learned potential found from those forms and 32 or more distortions. For the bare and the passivated defect that search had two rounds, whose starts and forms are counted together, repeats included. The second had more and other distortions, and handed up to twice as many forms to r²SCAN. HSE06 relaxed the lowest of them, and further starts. Each charge's lowest state was then solved again with a free spin and a search for lower electronic states. A charge counts only if it stays at the defect, and its periodic images are removed by this study's own solution of Komsa and Pasquarello's model for layered dielectrics. The single points are only of the charges that HSE06 holds. So small a cell can't show a shallow level. A layer's band edges are calculated apart, in the same functional on a k-mesh, and lined up by the potential at its inner atoms. They are the bulk material's, and lack a thin layer's confinement, though a monolayer's are those of the lone sheet. A crystal's have r²SCAN's shift from spin–orbit coupling, which nothing else has, and a glass's lie in the tails of its bands. No energy has vibrations or temperature.", "known_errors": "Against 10 measured activation energies of H₂'s reaction with dangling bonds and of the H's loss, with zero-point terms, HSE06 was 0.35 eV off on average (16% of their size). That missed our marks, but beat predicting no change between like cases. The others' mean misses were: HISS 0.36 eV (17%), r²SCAN 0.39 eV (18%). At the Si and Ge of a channel, its barriers counted from H₂ in the gas were on average 0.33 eV too low (21%), and its energies to free an H atom 0.48 eV too high (18%). Some of the measured barriers count from H₂ dissolved in the oxide, which could move that first error by 0.1 eV (6%) either way. Those are all in Si, SiGe, SiC or SiO₂, and no other material's, passivant's or step's energy was checked. r²SCAN's anharmonic X–H stretches were on average 2.6% from 12 measured ones, some of them on free surfaces. That failed our check, as it did no better between like cases than predicting no change. Against 10 measured levels of dangling bonds at Si and SiC under SiO₂, HSE06 was 0.58 eV off on average (28% of the gap). That failed our check, as it did no better between like cases than predicting no change. On Si its +1/0 levels were on average 0.31 eV too low (28%), and its 0/−1 levels 0.13 eV too high (12%). On SiC those of a C adatom over a second-layer C, which may not be the measured centre, were 2.01 eV too high (62%). Against 46 measured levels of main-group defects in bulk crystals, placed in the middle of such stacks' channels, HSE06 gave a value for 43, and was 0.13 eV off on average (7% of the gap). That missed our marks, but beat predicting no change between like cases. Against 24 measured levels of transition metals placed likewise, HSE06 was 0.18 eV off on average (13% of the gap). That passed our check. Against 9 measured levels in insulators, which are less surely assigned, HSE06 gave a value for 7, and was 0.54 eV off on average (8% of the insulator's calculated gap), mostly too low. That missed our marks, but beat predicting no change between like cases. Against 36 measured valence offsets at insulators, HSE06 was 0.73 eV off on average (36% of their size), mostly too low. That missed our marks, but beat predicting no change between like cases. HSE06's isotropic hyperfine couplings were a median of 22% from 9 measured ones. That missed our marks, but beat predicting no change between like cases. This stack's HSE06 barrier for holes from Si into amorphous SiO₂, as a mean over its interfaces, is 0.61 eV (14%) under the median of 4 laboratories' measurements. This stack's HSE06 barrier for holes from amorphous HfO₂ into amorphous SiO₂, as a mean over its interfaces, is 0.54 eV (53%) under the median of 2 laboratories' measurements. This stack's HSE06 barrier for electrons from the valence edge of Si into amorphous SiO₂, as a mean over its interfaces, is 0.63 eV (15%) under the median of 2 laboratories' measurements. A 4×4 k-mesh moved r²SCAN's formation energies of seven defects by up to 0.03 eV (about 1%) in a stack on Si that is 12 Å wide, and a Si vacancy's by 0.18 eV (about 5%) in one of 11 Å. The search for forms had one round unless the method says two, and it can miss a lower one, above all in a glass. After one round, a harder search put some charge over 0.1 eV lower in r²SCAN in 18 of 70 random defects, by 0.55 eV on average (19% of those formation energies) and up to 1.3. After two, a third round did so in 8 of 50 others, by 0.47 eV on average (23% of those formation energies) and up to 1.0. A state with fewer than two unpaired electrons had our DFT code's light search for lower electronic states, and its standard one lowered none of 180 such states. In 139 defects, VASP's r²SCAN levels on the same structures differed by 0.02 eV on average (0.8% of the first layer's HSE06 gap). In 73 cases drawn at random, a wider search from another seed found a passivated form over 0.1 eV lower in r²SCAN for 21, by up to 3.44 eV (74% of its binding energy). In 69 cases, VASP's r²SCAN binding energy on the same structures differed by 0.03 eV on average (0.5%).", "notes": ["Bare: In r²SCAN the search found a lower electronic state for charge −2, whose energy is given without a relaxation of its own.", "Bare: The defect may have further levels in its own layer's wider gap, since a charge whose orbital lies in the bands of Si can't be kept on it here.", "Bare: At a level outside the gap of Si, one of the two charges would in time give its carrier to those bands. It stays at the defect here, since this thin cell's gap is wider or its own atoms hold it.", "With the passivant: In charge 0 the atoms ended in different forms in HSE06 and r²SCAN, so part of their difference is one of structure."], "conventions": "Edges, levels and orbitals count from each functional's own valence edge of Si, where that layer comes nearest to the bare defect. A built-in field makes that edge vary with depth, which moves any energy that changes the charge. A binding energy is what it takes to remove the passivant, and a reaction energy is negative where passivation gives energy off. An energy at an edge or at mid-gap has the Fermi level there in Si, and each defect in its lowest held charge. Atoms keep their numbers in the clean stack, added ones follow those, and z runs across the layers. Each near atom is at its periodic image nearest the defect, so a bond may cross the cell's edge. An IAO charge is an atom's charge in our DFT code's intrinsic atomic orbitals.", "band_edges_eV": {"HSE06": {"Si": {"valence": 0.0, "conduction": 1.13}, "amorphous SiO₂": {"valence": -3.95, "conduction": 3.52}, "amorphous HfO₂": {"valence": -3.2, "conduction": 2.36}}, "HISS": {"Si": {"valence": 0.0, "conduction": 1.41}, "amorphous SiO₂": {"valence": -4.44, "conduction": 4.1}, "amorphous HfO₂": {"valence": -3.63, "conduction": 2.73}}, "TASK": {"Si": {"valence": 0.0, "conduction": 1.0}, "amorphous SiO₂": {"valence": -3.72, "conduction": 4.77}, "amorphous HfO₂": {"valence": -2.93, "conduction": 2.39}}, "r²SCAN": {"Si": {"valence": 0.0, "conduction": 0.76}, "amorphous SiO₂": {"valence": -3.35, "conduction": 3.01}, "amorphous HfO₂": {"valence": -2.68, "conduction": 1.77}}, "G₀W₀ from HSE06, in the bulk crystal, on HSE06's scale, with no like correction to the defect's levels": {"known_error": "G₀W₀'s edges aren't shown to be better than the hybrids'. It has no vertex terms or vibrations, its gap of Si is 1.41 eV, or 26% over the 1.12 measured at room temperature, and a start from r²SCAN made seven crystals' gaps 6 to 15% narrower.", "Si": {"valence": -0.55, "conduction": 0.86}}}, "binding_energy_eV": {"against a free N atom": {"with both in charge 0": {"HSE06": 5.03, "HISS": 4.96, "r²SCAN": 5.31}, "with both in charge −1": {"HSE06": 7.79, "HISS": 7.9}, "at the valence edge": {"HSE06": 5.38, "HISS": 5.48, "r²SCAN": 5.31}, "at mid-gap": {"HSE06": 5.22, "HISS": 5.11, "r²SCAN": 5.46}, "at the conduction edge": {"HSE06": 5.79, "HISS": 5.82, "r²SCAN": 5.84}}}, "reaction_energy_at_mid-gap_eV": {"exchanging atoms with N₂ molecules": {"HSE06": -0.32, "HISS": -0.43, "r²SCAN": -0.67}, "from NH₃, giving off 3/2 H₂": {"HSE06": 0.79, "HISS": 0.8, "r²SCAN": 0.32}}, "effect on the gap of Si": {"bare, it is neutral across the gap; with the passivant, it has a deep level in the gap": ["HSE06", "HISS", "r²SCAN"], "bare, it is neutral across the gap; with the passivant, it has the charge −1 across the gap, as a fixed charge or an ionised acceptor": ["TASK"]}, "lowest_held_charges_as_the_Fermi_level_rises_through_that_gap": {"bare": {"HSE06": ["0"], "HISS": ["0"], "TASK": ["0"], "r²SCAN": ["0"]}, "passivated": {"HSE06": ["+1", "0", "−1"], "HISS": ["+1", "0", "−1"], "TASK": ["−1"], "r²SCAN": ["0", "−1"]}}, "charge_transition_levels_eV": {"bare": {"0/−1, which are never the lowest together in HSE06": {"HSE06": 3.13, "HISS": 3.49, "TASK": 3.34}, "0/−2": {"HSE06": 2.32, "HISS": 2.69, "TASK": 2.38, "r²SCAN": 1.96}, "−1/−2, which are never the lowest together in HSE06": {"HSE06": 1.5, "HISS": 1.89, "TASK": 1.41}}, "passivated": {"+1/0": {"HSE06": 0.36, "HISS": 0.51, "TASK": 0.08, "r²SCAN": -0.09}, "0/−1": {"HSE06": 0.36, "HISS": 0.55, "TASK": -0.16, "r²SCAN": 0.23}}}, "agreement_of_the_functionals": {"spread_of_the_binding_energy_at_mid-gap": "0.35 eV, or 7% of HSE06's binding energy", "all_give_the_reaction_with_the_elements_one_sign": true}, "bare_at_mid-gap_in_HSE06": [{"charge": "0", "net_spin_moment_mu_B": 0, "atoms": [{"atom": "Si96", "bonds_angstrom": {"O107": 1.678, "Si88": 2.386, "Si87": 2.438, "Si95": 2.489}, "bond_angles_degrees": [97.6, 102.7, 105.7, 110.9, 114.8, 123.1], "iao_charge": 0.56, "iao_charge_in_the_clean_stack": 1.08}, {"atom": "Si95", "bonds_angstrom": {"O106": 1.649, "Si84": 2.371, "Si85": 2.403, "Si96": 2.489}, "bond_angles_degrees": [103.1, 103.6, 108.7, 110.1, 112.8, 118.6], "iao_charge": 0.56, "iao_charge_in_the_clean_stack": 1.08}], "distances_across_the_defect_angstrom": {"Si96–Si95": 2.49}, "new_bonds_angstrom": {"Si95–Si96": 2.49}, "largest_move_of_a_host_atom_angstrom": {"within 5 Å": 0.42, "beyond": 0.12}, "included_correction_for_periodic_images_eV": 0.0}], "passivated_in_HSE06": [{"charge": "+1", "net_spin_moment_mu_B": 0, "atoms": [{"atom": "N290", "bonds_angstrom": {"Si96": 1.671, "Si95": 1.825, "Si87": 1.85}, "bond_angles_degrees": [112.3, 119.7, 124.7], "iao_charge": -1.04}, {"atom": "Si87", "bonds_angstrom": {"N290": 1.85, "Si79": 2.305, "Si93": 2.335, "Si78": 2.534}, "bond_angles_degrees": [97.9, 103.3, 104.8, 105.4, 113.0, 128.6], "iao_charge": 0.37, "iao_charge_in_the_clean_stack": -0.07}, {"atom": "Si96", "bonds_angstrom": {"O107": 1.588, "N290": 1.671, "Si88": 2.322}, "bond_angles_degrees": [111.3, 118.0, 129.7], "iao_charge": 1.25, "iao_charge_in_the_clean_stack": 1.08}], "new_bonds_angstrom": {"Si87–N290": 1.85, "Si95–N290": 1.82, "Si96–N290": 1.67}, "broken_bonds_angstrom": {"Si87–Si96": 2.93}, "largest_move_of_a_host_atom_angstrom": {"within 5 Å": 0.64, "beyond": 0.36}, "localised_orbitals": [{"eV": 0.8, "spin": "both", "filling": 0.0, "share_on_the_near_atoms": 0.67, "largest_shares": {"Si96": 0.34, "Si88": 0.06}}], "included_correction_for_periodic_images_eV": -0.03}, {"charge": "0", "net_spin_moment_mu_B": 1, "atoms": [{"atom": "N290", "bonds_angstrom": {"Si96": 1.723, "Si95": 1.779, "Si87": 1.821}, "bond_angles_degrees": [98.9, 126.8, 132.4], "iao_charge": -1.05}, {"atom": "Si96", "bonds_angstrom": {"O107": 1.632, "N290": 1.723, "Si88": 2.363}, "bond_angles_degrees": [103.1, 113.8, 121.4], "iao_charge": 0.9, "iao_charge_in_the_clean_stack": 1.08}], "new_bonds_angstrom": {"Si87–N290": 1.82, "Si95–N290": 1.78, "Si96–N290": 1.72}, "largest_move_of_a_host_atom_angstrom": {"within 5 Å": 0.64, "beyond": 0.37}, "hirshfeld_spins": {"Si96": 0.44, "Si88": 0.09}, "hyperfine_couplings_MHz": [{"atom": "Si96", "isotope": "Si-29", "isotropic": -427.2, "principal_values": [-533.2, -376.2, -372.3]}, {"atom": "Si78", "isotope": "Si-29", "isotropic": -115.1, "principal_values": [-124.3, -112.1, -109.0]}, {"atom": "Si88", "isotope": "Si-29", "isotropic": -83.3, "principal_values": [-106.8, -72.4, -70.7]}, {"atom": "O107", "isotope": "O-17", "isotropic": -31.9, "principal_values": [-46.5, -25.2, -24.0]}], "included_correction_for_periodic_images_eV": 0.0}, {"charge": "−1", "net_spin_moment_mu_B": 0, "atoms": [{"atom": "N290", "bonds_angstrom": {"Si96": 1.622, "Si95": 1.625}, "bond_angles_degrees": [147.7], "iao_charge": -1.16}], "new_bonds_angstrom": {"Si95–N290": 1.62, "Si96–N290": 1.62}, "largest_move_of_a_host_atom_angstrom": {"within 5 Å": 0.17, "beyond": 0.09}, "included_correction_for_periodic_images_eV": -0.02, "near_atoms_angstrom": {"N290": [0.11, -0.9, 0.82], "Si96": [1.28, 0.16, 0.45], "Si87": [0.09, 1.8, -0.92], "Si95": [-1.08, -1.87, 0.29], "Si79": [-1.26, 0.51, -2.43], "O107": [2.09, 0.54, 1.86], "Si84": [-2.68, -0.78, -1.02], "Si88": [2.77, -0.82, -1.14], "Si93": [-1.84, 2.72, 0.12], "O106": [-1.93, -2.38, 1.6], "Si80": [1.39, -2.2, -2.49], "Si85": [0.04, -3.52, -1.06], "Si92": [-3.65, 1.1, 0.11], "H104": [-1.6, 3.15, 1.53], "Si71": [0.04, -0.85, -3.85], "Si78": [1.37, 3.18, -2.4], "Si160": [-1.68, -3.03, 3.03]}}], "higher_forms_with_the_passivant": {"charge +1": {"r²SCAN": [{"eV_higher": 0.2, "net_spin_moment_mu_B": 0, "new_bonds_angstrom": {"Si87–N290": 1.83, "Si88–N290": 1.84, "Si95–Si96": 2.4, "Si96–N290": 1.68}, "broken_bonds_angstrom": {"Si87–Si96": 2.95, "Si88–Si96": 2.82}}, {"eV_higher": 0.39, "net_spin_moment_mu_B": 0, "new_bonds_angstrom": {"Si85–N290": 1.86, "Si95–N290": 1.67, "Si96–N290": 1.82}, "broken_bonds_angstrom": {"Si85–Si95": 2.86}}]}, "charge 0": {"r²SCAN": [{"eV_higher": 0.16, "net_spin_moment_mu_B": 1, "new_bonds_angstrom": {"Si87–N290": 1.83, "Si95–N290": 1.78, "Si96–N290": 1.72}}, {"eV_higher": 0.55, "net_spin_moment_mu_B": 1, "new_bonds_angstrom": {"Si85–N290": 1.92, "Si95–N290": 1.69, "Si96–N290": 1.75}}]}, "charge −1": {"r²SCAN": [{"eV_higher": 0.42, "net_spin_moment_mu_B": 0, "new_bonds_angstrom": {"Si87–N290": 1.65, "Si95–Si96": 2.49, "Si96–N290": 1.63}, "broken_bonds_angstrom": {"Si87–Si96": 2.97}}, {"eV_higher": 0.95, "net_spin_moment_mu_B": 0, "new_bonds_angstrom": {"Si84–O106": 1.64, "Si95–Si160": 2.37, "Si95–N290": 1.63, "Si96–N290": 1.63}, "broken_bonds_angstrom": {"Si84–Si95": 2.97, "O106–Si160": 3.24}}, {"eV_higher": 1.0, "net_spin_moment_mu_B": 0, "new_bonds_angstrom": {"Si87–O107": 1.66, "Si95–N290": 1.64, "Si96–Si175": 2.48, "Si96–N290": 1.63}, "broken_bonds_angstrom": {"Si87–Si96": 3.03, "O107–Si175": 3.63}}]}}, "run_times": ["r²SCAN relaxation in our DFT code, 13 runs (288 to 289 atoms): 105 to 1,275 s each on 16 vCPUs (AMD EPYC, Intel Xeon).", "search of the defect's forms with the learned potential PET-MAD, 4 runs (288 to 289 atoms): 299 to 598 s each on 16 vCPUs (AMD EPYC, Intel Xeon).", "r²SCAN single point with a search for lower states in our DFT code, 3 runs (288 to 289 atoms): 184 to 1,424 s each on 32 vCPUs (AMD EPYC).", "r²SCAN rough single points on the proposed forms in our DFT code, 5 runs (288 to 289 atoms): 85 to 233 s each on 16 vCPUs (AMD EPYC, Intel Xeon).", "relaxations with a learned potential, and not DFT, 10 runs (288 to 289 atoms): 6 to 17 s each on one shared H100.", "HSE06 relaxation in our DFT code (289 atoms): 481 s on 32 vCPUs (AMD EPYC).", "HSE06 single point with a search for lower states in our DFT code, 4 runs (289 atoms): 74 to 89 s each on one H100.", "HSE06 relaxation in our DFT code, 3 runs (288 atoms): 22 to 53 s each on one H200.", "HSE06 single point with a search for lower states in our DFT code, 3 runs (288 atoms): 65 to 72 s each on one H200.", "HISS single point with a search for lower states in our DFT code, 4 runs (288 to 289 atoms): 81 to 100 s each on one H200.", "TASK single point with a search for lower states in our DFT code, 4 runs (288 to 289 atoms): 215 to 603 s each on 32 vCPUs (AMD EPYC, Intel Xeon).", "r²SCAN relaxation in our DFT code, 17 runs (289 atoms): 16 to 38 s each on one H100.", "r²SCAN single point with a search for lower states in our DFT code, 3 runs (289 atoms): 20 to 32 s each on one H100.", "HSE06 relaxation in our DFT code, 4 runs (289 atoms): 26 to 50 s each on one H100.", "HISS single point with a search for lower states in our DFT code, 3 runs (289 atoms): 95 to 110 s each on one H100.", "TASK single point with a search for lower states in our DFT code, 3 runs (289 atoms): 20 to 32 s each on one H100."]}